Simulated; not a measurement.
{"formula": "Sc3AgN", "space_group": "I4/mcm", "property": "surface energy and work function", "of": {"face": "(1 1 0)", "terminations": ["Sc, with Sc2N2 at 0.41 Å beneath it as cut", "Sc2Ag2, with Sc at 1.78 Å beneath it as cut"]}, "method": {"name": "r²SCAN on a slab", "program": "dft", "known_error": "In our r²SCAN tests, work functions were 0.2 eV too low on average and up to 0.7 (37 faces of 16 crystals), and five elements' mean surface energies within 21% of measurement; compounds' are untested."}, "notes": ["The surface stress is rough: in our test on one face of a metal, it went from 0.8 to 1.9 N/m with the mesh and the thickness.", "The cut breaks 23.0 Sc–Sc (3.15 to 3.57 Å), 20.5 Sc–Ag (2.85 to 3.43 Å) and 5.1 Sc–N (2.23 Å) bonds per nm², for the two new faces together.", "The slab's two sides differ, so its energy and stress are their means, and any pair of numbers is in the order of the terminations.", "The slab is bare and stoichiometric. A learned potential (PET-OMat) chose its cut and starting positions, from which r²SCAN relaxed it, with its middle held. A reconstruction may have been missed, and no other thickness was tried."], "values": {"mean_surface_energy_J_per_m2": 1.44, "work_function_eV": [3.08, 3.14], "mean_tensile_surface_stress_averaged_over_directions_N_per_m": 1.0, "outer_atoms_move_out_from_slab_middle_A": [{"Sc": -0.12}, {"Ag": -0.26, "Sc": -0.07}]}, "structure": {"cell": {"a": 6.201, "c": 8.92}, "sites": [["Sc", "4a", 0, 0, 0.25], ["Sc", "8h", 0.2033, 0.7033, 0], ["Ag", "4b", 0, 0.5, 0.25], ["N", "4c", 0, 0, 0]], "relaxed_in": "r²SCAN", "starting_structure": "a calculated one from the Open Quantum Materials Database", "slab": {"atoms": 30, "thickness_A": 13.2, "surface_cell": {"a": 6.25, "b": 6.25, "gamma": 89.0}}}, "ground_state": {"method": "r²SCAN", "program": "dft", "energy_above_hull_meV_per_atom": 0, "magnetic_order": "none"}, "notes_on_the_results": {"notes": ["The remaining notes are on the crystal's structure and ground state.", "The crystal's relaxation began in space group C2/c with 10 atoms in the primitive cell, and ended within 0.03 Å of the higher symmetry of space group I4/mcm."]}, "run_times": {"this_property": ["The learned potential PET-OMat, first guess at the structure, which DFT may not use (10 atoms): 6 s on 4 vCPUs (AMD EPYC).", "The learned potential PET-OMat, screening and relaxations of candidate slabs, 3 runs (at most 112 atoms): from 48 s (1 face) to 3.0 min (12 faces) on 16 vCPUs, summing to 4.7 min.", "r²SCAN relaxation in a fixed cell (30 atoms, 36 k-points, cell with vacuum, 4 steps): 3.7 min on 4 vCPUs (Intel Xeon 6975P-C).", "r²SCAN relaxation in a fixed cell, 3 runs (cell with vacuum): from 2.3 min (30 atoms, 36 k-points, 7 steps) to 4.5 min (60 atoms, 24 k-points, 6 steps) on 16 vCPUs (Intel Xeon), summing to 9.4 min.", "r²SCAN single point, 3 runs: from 96 s (10 atoms, 1,215 k-points) to 4.5 min (30 atoms, 81 k-points, cell with vacuum) on 4 vCPUs (Intel Xeon 6975P-C), summing to 7.8 min.", "r²SCAN single point, 5 runs: from 62 s (10 atoms, 1,053 k-points) to 2.7 min (60 atoms, 45 k-points, cell with vacuum) on 16 vCPUs (Intel Xeon), summing to 9.3 min.", "Together these used 7.0 vCPU-hours.", "These runs were for 4 cuts of its faces together."]}}